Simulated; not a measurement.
{"formula": "BiSnBS4", "space_group": "P2_1", "property": "orbital make-up of the electronic states", "method": {"name": "r²SCAN+rVV10, with Löwdin's projections of the states", "program": "our DFT code", "known_error": "In our tests on 61 crystals, our DFT code and VASP agreed within 0.05 eV on a centre and 1 point on a share nine times in ten, but another choice of orbitals often changes a share by 10 to 60% of itself, and typically moves a centre by 0.1 eV, or by 0.3 for an early metal's d and 0.7 for a metal's p."}, "notes": ["Our DFT code projects the states on free atoms' orbitals, made orthogonal by Löwdin's method, and our own script averages over energy, so counts and shares are approximate.", "A shell's centre is the mean energy of the middle 80% of its filled states, over all its element's atoms, and its marks are the means around their 10% and 90% points. Its count includes its share of the bonds, so a formally empty shell has one too.", "Energies are from the valence-band top, and states are counted down to −17 eV. A shell may have gaps between its marks, so its centre is a mean and needn't be a level. Weight in a distant band can pull a mark far out, and the centre too.", "The shares of the highest filled and the lowest empty state are means over any states that are degenerate with them. Those within 0.3 eV can differ, since a flatter band nearby can outweigh that state.", "The rest of the states lies in shells that aren't named, such as most elements' outer s, or in no orbital, as between the atoms.", "These states are calculated without spin–orbit coupling, which would split Bi 6p and Sn 5p.", "The remaining notes are on the crystal's structure and ground state.", "Without spin–orbit coupling, the gap in r²SCAN+rVV10 of a compound of Pb, Bi or Po can be far wider than the real one, as it is in PbTe and Bi₂Te₃.", "With spin–orbit coupling a gap in r²SCAN+rVV10 is usually too narrow, so it needn't be nearer the real one than the gap without."], "values": {"filled_shells": {"Bi 6s": {"electrons_per_atom": 1.9, "centre_eV": -10.33, "lower_mark_eV": -14.1, "upper_mark_eV": -4.5}, "Bi 6p": {"electrons_per_atom": 2.2, "centre_eV": null, "lower_mark_eV": null, "upper_mark_eV": -1.8}, "Sn 5s": {"electrons_per_atom": 1.9, "centre_eV": -5.13, "lower_mark_eV": -8.6, "upper_mark_eV": -0.6}, "Sn 5p": {"electrons_per_atom": 1.7, "centre_eV": null, "lower_mark_eV": null, "upper_mark_eV": -0.8}, "B 2p": {"electrons_per_atom": 2.3, "centre_eV": null, "lower_mark_eV": null, "upper_mark_eV": -2.4}, "S 3p": {"electrons_per_atom": 4.5, "centre_eV": -2.87, "lower_mark_eV": -6.1, "upper_mark_eV": -1.0}}, "shares_within_0.3_eV_of_the_valence_band_top_percent": {"S 3p": 58, "Sn 5s": 23, "Sn 5p": 14, "Bi 6p": 1, "B 2p": 1, "Bi 6s": 1, "the rest": 3}, "shares_within_0.3_eV_of_the_conduction_band_bottom_percent": {"Bi 6p": 35, "S 3p": 21, "B 2p": 16, "Sn 5p": 15, "Sn 5s": 1, "the rest": 12}, "shares_of_the_highest_filled_state_percent": {"S 3p": 60, "Sn 5s": 24, "Sn 5p": 12, "Bi 6p": 1, "the rest": 3}, "shares_of_the_lowest_empty_state_percent": {"B 2p": 32, "S 3p": 20, "Sn 5p": 18, "Bi 6p": 17, "the rest": 13}}, "structure": {"cell": {"a": 5.979, "b": 6.267, "c": 9.124, "beta": 107.63}, "sites": [["Bi", "2a", 0.1919, 0, 0.355], ["Sn", "2a", 0.2301, 0.0724, 0.9426], ["B", "2a", 0.3468, 0.4963, 0.3032], ["S", "2a", 0.0651, 0.4929, 0.3398], ["S", "2a", 0.0967, 0.4801, 0.9218], ["S", "2a", 0.4931, 0.251, 0.2826], ["S", "2a", 0.5035, 0.7403, 0.2988]], "relaxed_in": "r²SCAN+rVV10", "starting_structure": "a guess, made by putting other elements into another crystal's structure, and relaxing or resizing it with learned potentials"}, "ground_state": {"method": "r²SCAN+rVV10", "program": "our DFT code", "energy_above_hull_meV_per_atom": 0, "magnetic_order": "none"}, "notes_on_the_results": {"notes": ["Part of Bi 6p lies far down, among the s bands, which pull its lower mark down to −11.2 eV, and can pull its centre too, which comes out at −3.97 eV, so neither is given as a value.", "Part of Sn 5p lies far down, among the s bands, which pull its lower mark down to −12.4 eV, and can pull its centre too, which comes out at −3.82 eV, so neither is given as a value.", "Part of B 2p lies far down, among the s bands, which pull its lower mark down to −13.3 eV, and can pull its centre too, which comes out at −6.98 eV, so neither is given as a value."]}, "run_times": {"this_property": ["Our DFT code, r²SCAN+rVV10 single point with density of states (14 atoms, 60 k-points, 630-point k-mesh for the density of states): 1.7 min on 16 vCPUs (AMD EPYC)."]}}